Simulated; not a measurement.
{"formula": "LiCu2BP2O8(OH)2", "space_group": "P2_12_12_1", "property": "magnetic ordering temperature, exchange couplings and magnons", "method": {"name": "r²SCAN+U (U = 3 eV on Cu) fit to collinear orders' energies, with a classical Monte Carlo", "program": "The DFT code and UppASD 6.0.2", "known_error": "Our tests had too few crystals with such spins to give its error."}, "notes": ["These values belong to the calculated collinear order, which may well not be the real one, and another order would have others.", "The couplings are from the energies of collinear orders, with the relaxed crystal held. 12 runs were made, in cells of up to 144 atoms. The k-meshes have 8 to 12 points.", "The magnons are from linear spin-wave theory without anisotropy.", "Without a U, this fit gave KCuF₃ five times its measured temperature, so with spins on Cu its temperatures may be far too high.", "The Curie–Weiss temperature is much rougher than an ordering temperature, and can have the wrong sign where couplings compete.", "A coupling's neighbours are the number of such pairs that an atom of its first site has, on average.", "With the same couplings, quantum spins S would have mean-field and Curie–Weiss temperatures (S + 1)/S times as large as these classical ones.", "With a U the couplings and magnons may still be too strong. Classical spins order too low, which can hide that in the temperature.", "An element's sites are numbered as they come in the structure.", "The remaining notes are on the crystal's structure and ground state.", "In our tests on ten oxides and oxychlorides of divalent Cu, the gap in r²SCAN with a U missed measured ones by 0.4 eV on average, and was from 1.0 too narrow to 0.4 too wide.", "r²SCAN+U can choose the wrong magnetic order, or give one to a crystal that really has none."], "caution": "The crystal's structure or ground state is in some doubt; see the notes after the results.", "structure": {"cell": {"a": 5.313, "b": 7.931, "c": 17.456}, "sites": [["Li", "4a", 0.2396, 0.1317, 0.4524], ["Cu", "4a", 0.0368, 0.8253, 0.1566], ["Cu", "4a", 0.0555, 0.1605, 0.0189], ["H", "4a", 0.0503, 0.1361, 0.1788], ["H", "4a", 0.1106, 0.1626, 0.7595], ["B", "4a", 0.2188, 0.4145, 0.7653], ["P", "4a", 0.0621, 0.4934, 0.9078], ["P", "4a", 0.2444, 0.5388, 0.6195], ["O", "4a", 0.0116, 0.5183, 0.5682], ["O", "4a", 0.0234, 0.4319, 0.8237], ["O", "4a", 0.0275, 0.5418, 0.2933], ["O", "4a", 0.0677, 0.6055, 0.1073], ["O", "4a", 0.1302, 0.2896, 0.1087], ["O", "4a", 0.1497, 0.5353, 0.7046], ["O", "4a", 0.1867, 0.3502, 0.953], ["O", "4a", 0.1972, 0.0362, 0.5591], ["O", "4a", 0.2258, 0.2428, 0.7357], ["O", "4a", 0.2346, 0.6486, 0.9078]], "relaxed_in": "r²SCAN+U (U = 3 eV on Cu)", "starting_structure": "a measured one from the Crystallography Open Database"}, "values": {"neel_temperature_K": 7.4, "mean_field_temperature_K": 17, "curie_weiss_temperature_K": -8.2, "model_keeps_the_order": true, "magnon_bandwidth_meV": 11, "fastest_magnon_speed_km_per_s": 1.5, "slowest_magnon_speed_km_per_s": 1.1, "mean_spins_with_what_they_induce_μB": {"Cu1": 1.0, "Cu2": 1.0}, "chief_couplings": [{"pair": "Cu2–Cu2", "distance_Å": 3.08, "neighbours": 2, "spins": "opposed", "J_meV": -1.91}, {"pair": "Cu2–Cu2", "distance_Å": 5.31, "neighbours": 2, "spins": "parallel", "J_meV": 0.08}, {"pair": "Cu1–Cu2", "distance_Å": 3.59, "neighbours": 1, "spins": "opposed", "J_meV": -0.93}, {"pair": "Cu1–Cu2", "distance_Å": 5.55, "neighbours": 1, "spins": "parallel", "J_meV": 0.21}, {"pair": "Cu1–Cu2", "distance_Å": 5.64, "neighbours": 1, "spins": "parallel", "J_meV": 0.2}, {"pair": "Cu1–Cu1", "distance_Å": 5.15, "neighbours": 2, "spins": "parallel", "J_meV": 0.22}]}, "ground_state": {"method": "r²SCAN+U", "program": "dft", "energy_above_hull_meV_per_atom": 0, "magnetic_order": "antiferromagnetic", "kind_of_order_is_decided_in_this_method": false}, "notes_on_the_results": {"notes": ["They are fitted to E = −Σ J e·e over pairs of unit vectors, so a positive J favours parallel spins. There are 7 couplings, out to 5.6 Å, which take in those of longer bonds. Of the couplings, 1 is too small to tell from none, and taken as none. The fit misses the energies by 0.01 meV per spin, where those energies span 2.9 meV per spin.", "All of one atom's couplings add up to: Cu1 +1.78, Cu2 +5.33 meV. In such a sum each counts as positive where it favours this order. In the model, parallel spins lie 2.8 meV per spin above this order, with the structure held.", "In the model this order is stable against every small turn, so no spiral, canting or other order lies lower.", "The remaining notes are on the crystal's structure and ground state.", "The magnetic order is undecided, since the lowest states are too close to rank with confidence.", "The gap depends on the order: in r²SCAN+U and on the same k-points, another state, with a net moment of 0.5 μB per formula unit, has a gap that is 0.09 eV narrower."]}, "run_times": {"this_property": ["r²SCAN+U single point, 12 runs (spin-polarised): from 21 s (72 atoms, 12 k-points) to 1.8 min (144 atoms, 8 k-points) on 16 vCPUs (AMD EPYC), summing to 10 min.", "UppASD, classical Heisenberg Monte Carlo temperature scan with the model's ground state and spin waves (8 spins and 24 couplings per cell, supercells of some thousands of spins): 43 s on 16 vCPUs (AMD EPYC).", "Together these used 2.9 vCPU-hours."]}}